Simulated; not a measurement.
{"property": "formation energy and charge levels of a defect in a 2D semiconductor or insulator", "host": "monolayer phosphorene (black phosphorus)", "formula": "P", "defect": "a vacancy on a site of P beside a vacancy on a site of P in the same plane of atoms", "symbol": "v_P–v_P", "series": ["Atoms on a site of P, beside a vacancy on a site of P in the same plane of atoms, in monolayer phosphorene, with what is put in changing", "Monolayers with a vacancy on the site of an atom beside a vacancy on the site of an atom in the same plane of atoms, with the host changing"], "method": "Plane-wave PAW DFT in our DFT code, on a free-standing monolayer that repeats only in its plane, with no symmetry and no vibrations. r²SCAN+rVV10 made 67 rough relaxations in a cell of 48 sites at one k-point, from different sites, remade bonds, random moves and net spins, and from the lowest neutral shapes among 120 relaxations in the learned potential PET-MAD and in another. r²SCAN+rVV10 relaxed the lowest few at each charge in the main cell of 144 sites at Γ, and HSE06, which has no dispersion here, relaxed the lowest few of those, and each charge's shape at the next. r²SCAN+rVV10 also tried HSE06's lowest. rev-vdW-DF2 relaxed only r²SCAN+rVV10's lowest, or failing that HSE06's. Each of these three functionals has its own lattice, which is held. Forces were brought under 0.025 eV/Å. The charges from −2 to +2 were tried. The screened hybrid is a single point on HSE06's structure. It is r²SCAN with a share of exact exchange that follows the sheet's calculated screening, from 7% at short range to 100% at long range. Spin–orbit coupling is only in the values that name it, which are single points with any moment along the normal. Each listed charge's lowest state in the main cell was tested by our DFT code's search for lower electronic states. A charged cell is corrected to a lone defect by our own form of the dielectric-slab correction (after Komsa and others, Phys. Rev. X 4, 031044), with r²SCAN+rVV10's static polarisabilities and the far atoms' potentials.", "lab_check_and_known_error": "This kind missed its lab check for levels, sites and ionisation energies, and passed it for the type of doping. The levels were measured by tunnelling in Mo and W dichalcogenides on substrates, while these sheets are free, and are themselves uncertain by 0.1 to 0.35 eV. With spin–orbit shifts added, HSE06's one-electron levels missed 21 measured depths by 0.30 eV on average (14% of the gap, against a mark of 10%), mostly by being shallower, and ordered 87% of clearly different pairs rightly. Its charge transition levels missed 12 by 0.29 eV (15%), the screened hybrid's by 0.27 (14%), and both ordered only 55% rightly. HSE06 had the measured type of doping in 24 of 26 cases, and the site, shape or spin in 10 of 14, some of them measured on thicker crystals, and two hosts' ionisation energies missed by 3% on average. Before doubtful measurements were set aside those were 25 of 29, 10 of 15 and, for three hosts, 6%. No formation energy was checked against a measurement. In r²SCAN+rVV10, and mostly in Mo and W dichalcogenides, a cell about twice as large moved formation energies and levels by 0.02 eV on average (under 1% of the mean energy or gap), though a shallow carrier's can move by 0.2. In that functional VASP repeated 49 formation energies to 0.02 eV on average (0.7% of their mean size), and 99 levels to under 0.01 eV (0.3% of the gap). In 59 cases from across this kind, a search with three times the starts found an HSE06 state that was over 0.1 eV lower (4% of a typical gap) at 10 of 195 charges, by up to 0.85 eV, though at none in a Mo or W dichalcogenide.", "definitions": "A defect counts as named while its guests stay near their sites and no other atom leaves its own by most of a bond. Other defects of the same atoms, such as swaps, weren't searched in full. Charge transition levels are thermodynamic, between the lowest shapes and spins found at each charge, and include the weakly screened energy of charging a sheet in vacuum. Of the band gaps, only the screened hybrid's and G₀W₀'s have that energy too, so a level just beyond another method's edge (a negative depth) can be inside a free sheet's gap. The screened hybrid's depths can be a few tenths of an eV too large, as its gap is mostly wider than G₀W₀'s and lacks spin–orbit coupling. A substrate or a dielectric would narrow the gap, and make donors and acceptors shallower. A carrier spreads over the cell if its mean weight on the outer half of the atoms is over 60% of that on all. A charge that is only such a carrier isn't counted, and a method that doesn't hold a charge has no value for its levels. A defect that is positive at mid-gap acts as a donor, and one that is negative as an acceptor, while a neutral one may still be a deep trap. There two charges are given where a level lies within 0.1 eV, and a neutral defect's spread carrier counts as given up. The screening length is 2π times the in-plane polarisability. One-electron levels are Kohn–Sham eigenvalues above that method's valence band, aligned by the far atoms with no charge correction. They're among the ten bands on either side of the last filled one, less those that spread over the cell. Without spin or spin–orbit coupling each holds two electrons. HSE06's solid reservoirs have r²SCAN+rVV10's cells, which are scaled to its own minimum unless they hold layers, chains or molecules. In a limit that is rich in one of the host's elements, the monolayer sets the other's, and no further compound is considered. A method in which the monolayer is unstable against its elements has no such limits. Heights count from the bent sheet, and nearest atoms are in Å from the defect's middle, with z along the normal. Moments are Hirshfeld's. A small v is a vacancy.", "notes": ["At the charge +2, r²SCAN+rVV10 didn't hold a further hole at the defect.", "At the charge +1, r²SCAN+rVV10 didn't hold a further hole at the defect.", "In HSE06 the level to the charge -2 lies well inside the conduction band, and isn't listed."], "host_values": {"lattice_constants_Å": {"HSE06": [3.284, 4.583], "r²SCAN+rVV10": [3.288, 4.587], "rev-vdW-DF2": [3.309, 4.541]}, "bonds_in_HSE06_Å": {"P–P": [2.2, 2.23]}, "band_gap_eV": {"HSE06": 1.6, "screened hybrid": 2.15, "r²SCAN+rVV10": 1.03, "rev-vdW-DF2": 0.78, "r²SCAN+rVV10 with spin–orbit coupling": 1.03, "G₀W₀ from r²SCAN, on HSE06's structure": 2.18}, "valence_band_from_the_vacuum_eV": {"HSE06": -5.46, "screened hybrid": -5.76, "r²SCAN+rVV10": -5.2, "rev-vdW-DF2": -5.16, "r²SCAN+rVV10 with spin–orbit coupling": -5.2}, "static_screening_length_in_r²SCAN+rVV10_Å": 32.4}, "formation_energy_when_neutral_eV": {"caution": "Some of these results are doubtful; see the notes after them.", "from black P": {"HSE06": 1.51, "r²SCAN+rVV10": 1.45, "rev-vdW-DF2": 1.25}, "with P from the monolayer itself": {"HSE06": 1.53, "r²SCAN+rVV10": 1.63, "rev-vdW-DF2": 1.46}, "notes_on_the_results": {"caution": ["The defect overlaps its images, so this value depends on the cell's size. In r²SCAN+rVV10 it moves by +0.12 eV from Γ to the zone's boundary."]}}, "energy_to_part_it_into_its_two_neutral_defects_eV": {"HSE06": 2.12, "r²SCAN+rVV10": 1.99, "rev-vdW-DF2": 1.87}, "charge_with_the_Fermi_level_at_mid_gap": {"HSE06": "0", "screened hybrid": "0", "r²SCAN+rVV10": "0", "rev-vdW-DF2": "0"}, "charges_stable_within_the_gap": {"HSE06": [0], "screened hybrid": [0, -1]}, "charge_transition_levels": [{"transition": "(0/-1)", "from_the_vacuum_eV": {"HSE06": -3.62, "screened hybrid": -3.76, "r²SCAN+rVV10": -3.8, "rev-vdW-DF2": -3.86, "r²SCAN+rVV10 with spin–orbit coupling": -3.8}, "above_the_valence_band_eV": {"HSE06": 1.84, "screened hybrid": 2.0, "r²SCAN+rVV10": 1.4, "rev-vdW-DF2": 1.29, "r²SCAN+rVV10 with spin–orbit coupling": 1.4}, "below_the_conduction_band_eV": {"HSE06": -0.25, "screened hybrid": 0.15, "r²SCAN+rVV10": -0.37, "rev-vdW-DF2": -0.51, "r²SCAN+rVV10 with spin–orbit coupling": -0.37}}], "agreement_of_the_methods": "HSE06, r²SCAN+rVV10 and rev-vdW-DF2 agree on the sign of the formation energy from the elements, and span 0.26 eV, or 17% of the largest. HSE06, screened hybrid, r²SCAN+rVV10 and rev-vdW-DF2 agree on its charge at mid-gap. From the vacuum, the 4 functionals' (0/-1) levels span 0.24 eV, or 15% of HSE06's gap.", "states": [{"charge": 0, "method": "HSE06", "net_spin_μB": 0, "structure": "One P lies 0.43 Å inwards and 0.90 Å sideways from a site of P, with 3 P at 2.25 (×2) and 2.35 Å. One P lies 0.42 Å inwards and 0.90 Å sideways from a site of P, with 3 P at 2.25 (×2) and 2.35 Å. A site of P is empty. A site of P is empty. The sheet bends by 0.3 Å across the cell.", "Bader_charges_e": ["P +0.01", "P +0.01"], "one_electron_levels_in_the_gap_eV": {"HSE06": [], "r²SCAN+rVV10 with spin–orbit coupling": []}, "nearest_atoms": ["P 2.03 0.06 0.36", "P -2.03 -0.06 0.36", "P -4.06 -1.01 0.57", "P 4.06 1.00 0.57", "P 2.28 -1.41 -1.33", "P -2.28 1.41 -1.33", "P 1.17 1.48 -1.29", "P -1.16 -1.49 -1.29", "P -5.61 0.59 0.71", "P 5.61 -0.59 0.72", "P -0.59 2.81 -1.08", "P 0.59 -2.81 -1.08", "P -3.97 3.69 0.92", "P -0.68 3.69 0.96", "P 0.68 -3.69 0.97", "P 3.98 -3.69 0.93", "P 4.26 1.78 -1.50", "P -4.26 -1.78 -1.50", "P -3.90 2.90 -1.17", "P 3.90 -2.91 -1.16"]}, {"charge": -1, "method": "HSE06", "net_spin_μB": 1, "structure": "One P lies 0.51 Å inwards and 0.79 Å sideways from a site of P, with 3 P at 2.24, 2.27 and 2.34 Å. A site of P is empty. A site of P is empty, and around it P–P is 3.03 Å, against 3.50 Å in the perfect sheet. The sheet bends by 0.3 Å across the cell.", "largest_moments_μB": ["P 0.29", "P 0.27", "P 0.09"], "Bader_charges_e": ["P +0.02"], "one_electron_levels_in_the_gap_eV": {"HSE06": ["0.84: up, filled", "0.05: down, filled"], "r²SCAN+rVV10 with spin–orbit coupling": ["0.72: filled"]}, "charge_correction_eV": 0.62, "nearest_atoms": ["P -1.33 0.07 0.29", "P 2.92 -0.36 0.92", "P -3.32 -0.94 0.55", "P 1.58 1.48 -1.07", "P -1.66 1.50 -1.43", "P -0.43 -1.45 -1.26", "P -4.92 0.61 0.72", "P 1.33 -2.76 -0.98", "P 4.76 0.79 0.92", "P 3.05 -1.38 -1.01", "P 1.37 -3.72 1.04", "P -3.54 -1.79 -1.48", "P -3.36 3.71 0.90", "P -0.12 3.69 0.86"]}], "run_times": ["r²SCAN+rVV10 single point in our DFT code (48 atoms): 12 s on 4 vCPUs (AMD EPYC).", "r²SCAN+rVV10 rough relaxations of the search, up to eight in turn, in our DFT code, 17 runs (46 atoms): 39 to 757 s each on 4 vCPUs (AMD EPYC, Intel Xeon).", "relaxations with a learned potential, and not DFT (46 atoms): 7 s on one shared H100.", "relaxations with the learned potential PET-MAD, and not DFT (46 atoms): 63 s on 16 vCPUs (Intel Xeon).", "r²SCAN+rVV10 single point in our DFT code, 5 runs (142 to 144 atoms): 32 to 100 s each on 16 vCPUs (AMD EPYC, Intel Xeon).", "r²SCAN+rVV10 relaxation in our DFT code, 9 runs (142 atoms): 92 to 364 s each on 16 vCPUs (AMD EPYC, Intel Xeon).", "HSE06 single point in our DFT code (144 atoms): 13 s on one H200.", "HSE06 relaxation in our DFT code, 6 runs (142 atoms): 148 to 1,058 s each on 16 vCPUs (AMD EPYC, Intel Xeon).", "HSE06 search for a lower electronic state in our DFT code, 2 runs (142 atoms): 24 to 26 s each on one H200.", "r²SCAN+rVV10 search for a lower electronic state in our DFT code, 3 runs (142 atoms): 123 to 469 s each on 16 vCPUs (AMD EPYC, Intel Xeon).", "screened hybrid single point in our DFT code (144 atoms): 35 s on one H200.", "screened hybrid single point with a search for a lower electronic state in our DFT code, 2 runs (142 atoms): 34 to 81 s each on one H200.", "rev-vdW-DF2 single point in our DFT code (144 atoms): 20 s on 16 vCPUs (AMD EPYC).", "rev-vdW-DF2 relaxation with a search for a lower electronic state in our DFT code, 3 runs (142 atoms): 111 to 199 s each on 16 vCPUs (AMD EPYC).", "r²SCAN+rVV10 spin–orbit single point in our DFT code (144 atoms): 10 s on one H100.", "r²SCAN+rVV10 spin–orbit single point with a search for a lower electronic state in our DFT code, 2 runs (142 atoms): 9 to 22 s each on one H200.", "HSE06 search for a lower electronic state in our DFT code (142 atoms): 1,175 s on 16 vCPUs (Intel Xeon).", "screened hybrid single point with a search for a lower electronic state in our DFT code (142 atoms): 550 s on 32 vCPUs (AMD EPYC).", "r²SCAN+rVV10 spin–orbit single point with a search for a lower electronic state in our DFT code (142 atoms): 97 s on 32 vCPUs (Intel Xeon)."]}